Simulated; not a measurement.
{"step": "Al(CH3CH(CH2)CH3)2(CH3)* → Al(CH3CH(CH2)CH3)2* + CH3*", "abbreviations": {"CH3CH(CH2)CH3": "isobutyl, C4H9"}, "face": "Al₃Ti(110)", "about": "Part of a network of reactions for the thermal atomic layer deposition of Al3Ti on itself. The slab was cut from the crystal at rev-vdW-DF2's lattice (a = 3.833, c = 8.610 Å), and is 8.1 Å thick, with its lowest 57% of atoms held and Al outermost. In rev-vdW-DF2 it had the lowest surface energy of 23 endings of 9 low-index faces that aren't polar, each in its smallest cell, at chemical potentials midway between those of the film's equilibria with its two neighbouring solids. In rev-vdW-DF2's tests of this slab with Cl, CO and an adatom, a finer k-mesh than the energies' moved an energy of adsorption by up to 0.03 eV (1.9%), a wider cell (where the site was the same) by 0.007 eV (0.5%), and more held layers by 0.07 eV (4.5%), where the percentages are of those energies' mean size.", "method": "Plane-wave PAW DFT in our DFT code. rev-vdW-DF2 made the structures and vibrations, from starts that learned potentials proposed, and r²SCAN+rVV10, optB88-vdW and RPBE are single points on those structures. optB88-vdW is close kin to rev-vdW-DF2, so their agreement shows little, and RPBE has no dispersion, so it binds large fragments too weakly. A star marks what is adsorbed. Each fragment is alone in its cell on a clean face, where a film that grows is crowded and rough. Energies are electronic, with no zero-point energy unless they say so. The slab is Al88Ti24, with its lowest 64 atoms held, in a cell of 1.87 nm² by 27.5 Å, with a dipole correction. Its k-mesh is 2×2 shifted for structures and 2×2 shifted for energies, which are extrapolated from a Gaussian smearing of 0.2 eV. Each energy had a search for lower electronic states. rev-vdW-DF2's also tested for a magnet, and the other methods have spin only where it found one. Wavenumbers are with the slab held still, so by the reduced mass the stretch of a bond to one of its atoms is too low, by up to about half where that atom is much the lighter. Reactants and products are each at their lowest found, and apart, from runs that aren't among those timed here. Free molecules and solids were relaxed in rev-vdW-DF2 too, in cells and meshes of their own, and each method has one cutoff for them and the slab. Atoms count as bonded within 1.22 times the sum of their covalent radii plus 0.1 Å, and hollows of different stacking aren't told apart.", "search": "The learned potential PET-MAD began 18 scans and 40 guesses with the bonds half made, and refined the lowest. Another learned potential climbed from 32 copies of the lowest tops. A second search began from a low pose of Al(CH3CH(CH2)CH3)2(CH3)* that DFT had relaxed, and DFT also tried pulling that apart. DFT tried 5 of the lowest paths, and a lower one may exist. Moves between sites and conformers are taken to be faster than the step. One calculator jumped between all these structures, which is the likely cause of any warning on its trajectory's energy.", "known_errors": ["Against 15 barriers of small molecules on Ru, Rh, Ir and NiAl, derived from measurements (three are those of functionals that match molecular beams, one of them RPBE), the mean absolute error was 0.41 eV (46% of the mean size) in rev-vdW-DF2, 0.50 (55%) in r²SCAN+rVV10, 0.35 (39%) in optB88-vdW and 0.16 (18%) in RPBE. On average rev-vdW-DF2 put the 7 from the gas 0.56 eV (77%) too low, the 5 splittings on the surface 0.29 eV (31%) too low and the 3 recombinations 0.28 eV (22%) too high. In rev-vdW-DF2, 29 differences between them of over 0.2 eV (0.87 on average) were 58% off, and 86% had the right sign. So rev-vdW-DF2 missed our pass mark (0.2 eV and 25%, with differences under 50% off and 85% right in sign). RPBE met it. Trends between faces are barely tested. No measured case had a halogen, a precursor or a large ligand, or was on Mo or a silicide.", "In all 26 whole reactions that were checked against tabulated enthalpies (of metal halides, carbonyls and RuO₄), all four methods put the way from the gaseous precursor to the film too far uphill, by a mean 1.6 to 1.9 eV a molecule (47% to 57% of the mean size). Their spread doesn't show this error, and how it's shared among the steps is unknown.", "A random 162 steps were searched again on PET-MAD alone, about three times as hard and from another seed. In rev-vdW-DF2 its top was over 0.1 eV lower (about 14% of a typical barrier) in 24, and that much higher in 11. Only 10 of the lower ones were converged saddles that lead to the products, and those were at most 0.5 eV lower.", "As a test of the program alone, VASP made r²SCAN+rVV10 single points on the same structures for 1099 steps of smaller fragments without spin. Its barriers differed from our DFT code's by a mean 0.004 eV (0.6% of their mean size), and by at most 0.03."], "outcome": "On the lowest proposed path DFT found no saddle, and its start relaxed straight to the products. The top is no stationary point: DFT relaxed it with its reacting coordinates held where PET-MAD's path was highest, and with springs on any other bond within the adsorbate that was about to part. Its distances from the slab were held too, as a first relaxation slid away from that point or was otherwise unsound.", "reaction_energy_eV": {"rev-vdW-DF2": -0.25, "r²SCAN+rVV10": -0.23, "optB88-vdW": -0.27, "RPBE": -0.5, "range": "0.27 eV, 86% of their mean size (0.04 eV without RPBE)", "signs": "agree"}, "in_rev-vdW-DF2": {"apart": {"Al(CH3CH(CH2)CH3)2(CH3)*": "Al to 2 Al and 1 Ti; C to 1 Al", "Al(CH3CH(CH2)CH3)2*": "Al to 4 Al and 1 Ti", "CH3*": "C to 1 Al"}, "along_the_path": {"top": {"eV_against_the_top_on_the_structures_mesh": 0.0, "parting_Al1–C28_Å": 2.34, "bonded": "Al to 4 Al and 1 Ti; C to 1 Al (×2)"}, "after": {"eV_against_the_top_on_the_structures_mesh": -0.61, "parting_Al1–C28_Å": 3.41, "bonded": "Al to 4 Al and 1 Ti; C to 1 Al (×2)"}}, "at_the_top": {"bonds_to_the_slab_Å": {"Al1–Al(s)": [2.68, 2.7, 3.0, 3.06], "Al1–Ti(s)": [2.71], "C15–Al(s)": [2.16], "C28–Al(s)": [2.11]}, "own_bonds_Å": {"Al1–C2": 2.01, "C2–C5": 1.54, "C5–C7": 1.53, "C5–C11": 1.53, "Al1–C15": 2.42, "C15–C18": 1.56, "C18–C20": 1.53, "C18–C24": 1.53, "Al1–C28": 2.34}, "bader_charge_e": -1.19, "bader_charges_e": {"Al1": 1.25, "C2": -0.65, "C5": 0.07, "C7": 0.02, "C11": 0.01, "C15": -0.8, "C18": 0.09, "C20": 0.02, "C24": -0.0, "C28": -0.86}, "work_function_eV": {"clean": 4.31, "with_it": 3.95}, "d_band_centre_of_the_bonded_atoms_when_clean_eV": 1.23, "largest_move_of_a_slab_atom_Å": 0.23, "wavenumbers_cm-1": "41i 38 47 60 65 70 103 106 122 128 149 158 172 183 208 239 246 261 272 282 310 342 353 387 391 404 419 486 488 516 591 624 646 782 807 888 902 923 930 941 942 995 1026 1049 1053 1136 1146 1158 1181 1183 1193 1202 1292 1296 1303 1313 1331 1343 1354 1361 1364 1375 1388 1393 1421 1431 1432 1436 1443 1445 1454 1456 2789 2831 2837 2877 2883 2887 2901 2907 2911 2914 2941 2947 2951 2964 2975 2977 2978 2985 2990 3001 3018", "structure_Å": "Al1 0.00 0.00 1.41; C2 0.79 -1.22 2.81; H3 0.53 -0.85 3.82; H4 0.19 -2.14 2.70; C5 2.28 -1.60 2.80; H6 2.58 -1.79 1.75; C7 2.55 -2.89 3.58; H8 2.29 -2.76 4.64; H9 1.94 -3.72 3.18; H10 3.61 -3.18 3.52; C11 3.16 -0.47 3.32; H12 2.91 -0.24 4.38; H13 4.23 -0.74 3.29; H14 3.05 0.47 2.74; C15 0.50 2.17 2.35; H16 1.37 2.81 2.04; H17 1.07 1.36 2.86; C18 -0.26 2.95 3.46; H19 0.48 3.64 3.92; C20 -0.76 2.03 4.58; H21 -1.12 2.63 5.43; H22 0.05 1.37 4.94; H23 -1.59 1.40 4.25; C24 -1.41 3.82 2.96; H25 -1.92 4.33 3.80; H26 -1.05 4.62 2.29; H27 -2.17 3.22 2.43; C28 -2.17 -0.32 2.21; H29 -1.46 -0.33 3.06; H30 -2.84 -1.16 2.47; H31 -2.76 0.61 2.32; Ti(s) 0.18 -0.10 -1.29; Al(s) 2.57 0.70 -0.08; Al(s) -2.22 -0.85 0.18; Al(s) 0.34 2.40 0.21; Al(s) -0.08 -2.61 -0.06"}}, "notes": ["Whatever has over nine atoms other than H is in a wider cell than the rest. Each energy is taken against its own cell's clean slab.", "Another path has a saddle in rev-vdW-DF2, at +0.28 eV from this top.", "Past the top further bonds part, to give Al(CH3CH(CH2)CH3)* + CH3CH(CH2)CH3* + CH3*, so the path doesn't end at the equation's products, and any backward rate follows only from detailed balance.", "In RPBE the reactant lies above the free molecule at this structure, so that method's rates here mean little.", "No barrier was sought between the gas and its adsorbed state."], "run_times": ["a search for a fragment's poses with the learned potential PET-MAD (143 atoms): 1,626 s on 16 vCPUs (AMD EPYC).", "a search for a step's saddles with the learned potential PET-MAD, 2 runs (143 atoms): 1,668 to 2,794 s each on 16 vCPUs (Intel Xeon).", "rev-vdW-DF2 search for a saddle and its ends in our DFT code, with the learned potential PET-MAD choosing the steps, 5 runs (143 atoms): 1,591 to 5,181 s each on 16 vCPUs (AMD EPYC, Intel Xeon).", "rev-vdW-DF2 relaxation of a slab in our DFT code (112 atoms): 39 s on 16 vCPUs (AMD EPYC).", "rev-vdW-DF2 single point on a slab in our DFT code, with a search for lower electronic states, 3 runs (112 to 143 atoms): 21 to 460 s each on 16 vCPUs (AMD EPYC, Intel Xeon).", "r²SCAN+rVV10 single point on a slab in our DFT code, with a search for lower electronic states, 2 runs (112 to 143 atoms): 121 to 607 s each on 16 vCPUs (AMD EPYC, Intel Xeon).", "optB88-vdW single point on a slab in our DFT code, with a search for lower electronic states, 2 runs (112 to 143 atoms): 41 to 123 s each on 16 vCPUs (AMD EPYC, Intel Xeon).", "RPBE single point on a slab in our DFT code, with a search for lower electronic states, 2 runs (112 to 143 atoms): 27 to 89 s each on 16 vCPUs (AMD EPYC, Intel Xeon).", "searches for saddles and their ends with a learned potential, and not DFT (143 atoms): 40 s on one shared H100.", "rev-vdW-DF2 relaxation of a held top in our DFT code, with the learned potential PET-MAD choosing the steps (143 atoms): 95 s on 16 vCPUs (AMD EPYC).", "rev-vdW-DF2 force constants of an adsorbate by finite differences in our DFT code, 6 runs (143 atoms): 701 to 2,147 s each on 16 vCPUs (AMD EPYC, Intel Xeon)."]}